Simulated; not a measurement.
{"film": "amorphous In–Ga–Zn oxide (In:Ga:Zn = 4:1:1)", "defect": "a proton", "series": "Protons in whole cells of amorphous In–Ga–Zn oxides, from film to film", "method": "Plane-wave PAW DFT in our DFT code, at the one k-point (¼, ¼, ¼) and at the film's own fixed lattice. r²SCAN found the structures, with the middle of a smooth cutoff at 330 eV in the searches and then at 540 eV. HSE06, DD-PBE0 and HISS are single points at those structures, at 510 eV. DD-PBE0 has 1/ε∞ = 0.257 of exact exchange, by the film's calculated ε∞, and HISS is a double range-separated hybrid. An even number of electrons was relaxed without spin, and then tested for a lower magnetic state in r²SCAN, but not in the hybrids. \"HSE06, relaxed\" has each structure converged again in HSE06. The search alone was at the k-point (½, ½, ½). A site is named by the metals about its O in the perfect film. The proton was relaxed from three starts on every O, and from more on the lower ones, with no anneal of the film. The hydride was relaxed in holes throughout the cell, and again about the lowest. A minimum or a hop wasn't kept if its atoms that move over 0.5 Å are 20 or more, and form a chain across the cell, and so join their own images. A glass can relax for good when it's disturbed. So at low or limiting minima the defect was undone and the film relaxed, and any gain of over 0.05 eV was added back there, and at each minimum that is nearer to that film than to the first. That test can miss a gain, so a low site may still owe some of its depth to one. It can also find a gain that a form hadn't taken, which puts that form too high. At −1, H was also searched throughout the cell as a hydroxyl beside two electrons that metals trap, mostly by drawing two metals together as the O between them made way. That search was at (¼, ¼, ¼), and passed over any form whose undoing left the glass itself lower. Each such form has its own correction for images. It had no hops, so how fast it arises is unknown. Hops between those minima were then tried in rounds, the likeliest to carry the flow first, by nudged elastic bands or from guessed saddles, and each saddle was converged and relaxed down both sides. It gets the lesser of their gains, and lies no lower than either. A converged elastic band also joins its own ends, at its top, and a low one that failed to was run longer, with twice the images. A band can step over a narrow saddle or a gain, or pass through a minimum or a hop that spans the cell, and so may join its ends too low. The search paired only minima whose O lie within 3.5 Å in the perfect film, and tried at most two hops between two O. But the film can shift two O together, so a last stage also allowed pairs whose O lie further apart, and any hop that was guessed to be low. It tried those that were likely to lower the way across, in up to six rounds. The long-range barrier is the top of the lowest way that was found from a site to its own periodic image, over the cell's lowest site, without the zero-point energy. The diffusivity D is that of one defect in equilibrium on the whole periodic network, as the mean of three axes. The search aims at the lowest way in any direction, so D is often that of one channel, which repeats from cell to cell. Rates are from harmonic transition-state theory with quantum modes and no thermal expansion, times Skodje and Truhlar's tunnelling factor for a parabolic barrier. A prefactor is one saddle's rate divided by exp(−barrier/kT), so it includes the zero-point energy, which the barrier leaves out. Every method's rate has r²SCAN's prefactor, in which any other mode within 15 cm⁻¹ of zero counts as 15. The modes are the whole cell's, at the search's settings. A site's share of the time includes its vibrations' free energy, and a rate from the lowest site counts only for that site's share. Only the sites and saddles that matter most were converged at 540 eV, and have their own hybrids and modes. The rest keep the search's energies, moved as those moved on average, though a hybrid can reorder them by a few tenths of an eV. A linear fit of ours, of the hybrids' energies to interatomic distances, then picked any further minima of charge +1 that a hybrid might put under the lowest, and up to three of those were converged too. One was passed over if it lay in another relaxed film, or if its own or a neighbour's undoing showed a gain in r²SCAN, or by that fit one of over half its depth in a hybrid. No value is the fit's. It also picked saddles to converge, where their assumed heights made a hybrid's way across seem too low or too high. A step's free energy is never taken as lower than that of either end. Where unconverged minima more than halved D in that way, the weightiest were converged too. A missed hop would make D too low, and a missed deeper site too high. A real film also has rarer and deeper sites than one cell, and other defects that trap, so fewer defects should move more slowly there. A formation energy has the Fermi level at the same method's conduction edge, with the atoms at rest, counts O from ½O₂ and H from ½H₂, and has Kumagai and Oba's correction for a charge's images, as the mean over the cell's converged structures at that charge. The level is the Fermi level at which the lowest forms that were found at the two charges tie, wherever they lie in the cell. It's counted from that edge, so one in the gap is negative. D at the edge is for the Fermi level at the conduction edge, if the proton freely becomes the cell's lowest hydride or, where that was searched, its lowest hydroxyl beside two trapped electrons, which are assumed not to move. It counts H's own three modes in each. A hydride can in fact hop, which may raise it by several decades where the (+1/−1) level is in the gap, while a lower form at −1 would lower it. In, Ga and Zn count as bonded to O within 2.65, 2.35 and 2.5 Å, and to H within 2.45, 2.2 and 2.25. A bond to O is broken or made if it passes that by 0.15 Å on both sides.", "film's_making": "The film is modelled by 7 cubic, periodic and stoichiometric cells of 174 atoms, with no surface and no hydrogen of their own. A learned potential cooled each from a melt, at 10 K/ps from 1,900 to 700 K, at no pressure. 1 more of this film's cells was dropped for beginning to crystallise. r²SCAN relaxed the cells to zero pressure, though a cube keeps a shear stress of about 1 GPa, and aged them: it put a vacancy (neutral, and +2) or a proton at each O, or a hydride beside each metal atom, relaxed, undid that and relaxed again, and kept any form that was over 0.04 eV lower with no O–O or metal–metal bond. A wider search can still find lower ones. A sputtered or ALD film isn't made so, and its structure may differ.", "known_errors": "In six cells of different compositions, r²SCAN's search went on with more starts at every O and about 70% more hops, but within its limits on which minima it pairs. That moved the barrier by at most 0.04 eV (3%), and D at 300 °C by at most 0.4 of a decade. An anneal by a learned potential, of 32 ps at up to 900 K, then led to a deeper site in two, by 0.12 and 0.18 eV (9 and 15% of the barrier, and about a decade in D), or in all six, by up to 0.5, if changes that span the cell count. In 14 cells the lowest site and the two weightiest saddles were converged again in a cell eight times as large, in r²SCAN at the lower cutoff and with no new search. The heights of 27 saddles moved by 0.12 eV (root mean square; 9% of the mean barrier), and by up to 0.3, while 1 didn't converge. None of those cells was of lowered density. Some of a site's depth in a hybrid may be a gain of the film's that r²SCAN lacks. The remaining tests were of single hops in such films. At the full cutoff and with opposite finite differences, 12 hops' r²SCAN prefactors moved by 0.08 of a decade (root mean square; 20%), but the harmonic approximation itself wasn't tested. At the same structures, 31 r²SCAN barriers differed in VASP by 0.05 eV (root mean square; 6%). Against the RPA at the same structures, 36 barriers of defects with H were on average 12% lower in r²SCAN, and 7 to 8% in HSE06 and DD-PBE0, while HISS's scattered by 12%. For 24 of bare vacancies, the root mean square difference was 5% in HSE06 and DD-PBE0, 10% in r²SCAN and 14% in HISS.", "lab_check": "For H⁺ in crystalline In₂O₃, HSE06's diffusivity at 450 °C was 6 times the measured one, within our bar of 30 times, but its activation energy was 44% (0.21 eV) too high, which misses our bar of 25%. In amorphous InGaZnO₄, HSE06's diffusivity (a geometric mean of eight cells) was off from four measured ones by a factor of 12 (from the logarithms' root mean square), within the bar of 30, being about 12 times too low at 100 °C and 19 times too high at 400. Its activation energy was 54% (0.44 eV) over the slope through those four, which misses the bar of 25%, and the other methods' were 46 to 68% over. The search was widened after the first comparison, in which HSE06 had a factor of 14 and 61%. The four are from one study, by way of a later paper's figure, of films rich in H whose ratio we took to be 1:1:1, and don't lie on one line: deuterium's slope up to 200 °C is 0.89 eV, and H's from 300 °C is 1.29. In crystalline ZnO, where we set no bar as measured slopes disagree, HSE06's diffusivity at 300 °C was about 85 times two measured ones, which traps may lower. Models of films' anneals and transistors' drift that were built on like calculations have missed their tests against measurements.", "cell": {"name": "cell 7", "atoms": "In48 Ga12 Zn12 O102", "side_Å": 13.24, "film's_density_g/cm³": 6.37, "defects_per_cm³": "4e+20"}, "search": "456 relaxations and 383 tried hops (23 of them in the last stage) gave 369 minima and 289 saddles that were kept. Of those, 5 sites and 21 tops were converged at 540 eV and kept, which in r²SCAN at 300 °C have 77% of the defect's time and 80% of the resistance. The main ones are given.", "lowest_sites": [{"site": "O 86 (In2Zn)", "hydrogen": [{"nearest_O_Å": 0.975, "next_O_Å": 2.16, "between_those_O_Å": 3.12, "nearest_O's_metals": "In at 2.15 Å (5 O), In at 2.25 Å (5 O)", "Bader_charge_e": 0.58}], "film's_change": {"furthest_move": "Zn by 1.60 Å", "move_over_0.5_Å": "1 Zn, 3 O and 1 In", "bonds_broken": "2 In–O and 1 Zn–O", "bonds_made": "1 In–O and 2 Zn–O"}, "over_the_lowest_eV": {"r²SCAN": 0.0, "HSE06": 0.0, "DD-PBE0": 0.0, "HISS": 0.0, "HSE06, relaxed": 0.0}, "share_of_the_defect's_time_in_r²SCAN": {"100 °C": "53%", "400 °C": "25%"}, "notes": ["Here or in a minimum beside it the film itself has relaxed for good, for which 0.24 eV, from the search, was added to every method's energy."]}, {"site": "O 166 (InZn2)", "hydrogen": [{"nearest_O_Å": 1.005, "next_O_Å": 1.68, "between_those_O_Å": 2.68, "nearest_O's_metals": "Zn at 2.05 Å (5 O), Zn at 2.06 Å (4 O), In at 2.18 Å (5 O)", "Bader_charge_e": 0.61}], "film's_change": {"furthest_move": "O by 1.12 Å", "move_over_0.5_Å": "4 O, 1 Ga and 1 Zn", "bonds_broken": "3 In–O and 1 Ga–O", "bonds_made": "1 In–O, 1 Ga–O and 2 Zn–O"}, "over_the_lowest_eV": {"r²SCAN": 0.04, "HSE06": 0.22, "DD-PBE0": 0.23, "HISS": 0.48, "HSE06, relaxed": 0.21}, "share_of_the_defect's_time_in_r²SCAN": {"100 °C": "24%", "400 °C": "12%"}}], "lowest_way_across_in_r²SCAN": {"steps": 15, "sites": "O 156 (In3), O 131 (In3), O 86 (In2Zn), O 158 (In2Zn), O 171 (InGaZn), O 159 (In4), O 137 (In4), O 98 (In3), O 118 (In3), O 156 (In3)"}, "limiting_steps": [{"step": "the film rearranges about the defect", "top": "a saddle", "sites": ["In3"], "H_moves_Å": 0.13, "film's_change": {"furthest_move": "Zn by 0.86 Å", "move_over_0.5_Å": "1 Zn", "bonds_broken": "1 Zn–O"}, "hydrogen": [{"nearest_O_Å": 0.984, "next_O_Å": 2.09, "between_those_O_Å": 2.99, "nearest_O's_metals": "In at 2.13 Å (4 O), In at 2.32 Å (5 O), In at 2.33 Å (5 O)", "Bader_charge_e": 0.6}], "atoms_within_3.5_Å_of_the_moving_H_xyz": "H 0.00 0.00 0.00; O -0.66 0.62 -0.39; O 1.91 -0.86 0.03; In -1.97 -0.87 -1.16; In 1.01 2.17 -0.88; O -1.81 -0.83 1.67; O 1.19 2.04 1.21; In -1.90 1.32 1.43; O -0.95 -2.55 -0.65; In 2.44 0.30 1.71; O 1.39 1.03 -2.64; In 2.67 -0.52 -1.98", "imaginary_wavenumber_cm⁻¹": 56, "over_the_lowest_site_eV": {"r²SCAN": 0.78, "HSE06": 0.88, "DD-PBE0": 0.89, "HISS": 1.03, "HSE06, relaxed": 0.9}, "prefactor_from_r²SCAN's_lowest_site_THz": {"100 °C": 1.2, "200 °C": 1.1, "300 °C": 1.1, "400 °C": 1.0}, "share_of_the_network's_resistance_in_r²SCAN": {"100 °C": "30%", "400 °C": "27%"}, "notes": ["Here or in a minimum beside it the film itself has relaxed for good, for which 0.20 eV, from the search, was added to every method's energy."]}, {"step": "the proton moves to another O", "top": "a saddle", "sites": ["In3", "In2Ga"], "H_moves_Å": 1.63, "film's_change": {"furthest_move": "In by 0.35 Å"}, "hydrogen": [{"nearest_O_Å": 1.209, "next_O_Å": 1.33, "between_those_O_Å": 2.53, "nearest_O's_metals": "Ga at 2.00 Å (4 O), In at 2.14 Å (4 O), In at 2.31 Å (6 O)", "Bader_charge_e": 0.6}], "atoms_within_3.5_Å_of_the_moving_H_xyz": "H 0.00 0.00 0.00; O -0.95 -0.70 -0.26; O 1.17 0.59 0.24; In 1.72 -1.34 1.12; In -2.30 0.82 -0.94; O 0.97 -0.35 -2.52; In -0.06 -2.07 -1.90; Ga -1.49 -2.29 0.83; O -1.43 2.50 -0.27; O -0.04 -2.37 1.90; In 2.29 1.00 -1.73; O -2.20 0.74 2.03; O 1.48 -2.81 -0.51; In 1.53 2.13 1.93; O 1.25 0.51 3.18", "imaginary_wavenumber_cm⁻¹": 1152, "over_the_lowest_site_eV": {"r²SCAN": 1.03, "HSE06": 1.16, "DD-PBE0": 1.17, "HISS": 1.37}, "prefactor_from_r²SCAN's_lowest_site_THz": {"100 °C": 2400.0, "200 °C": 710.0, "300 °C": 350.0, "400 °C": 220.0}, "share_of_the_network's_resistance_in_r²SCAN": {"100 °C": "28%", "400 °C": "5%"}}, {"step": "the proton turns on its O", "top": "a saddle", "sites": ["InZn2"], "H_moves_Å": 2.65, "film's_change": {"furthest_move": "O by 0.86 Å", "move_over_0.5_Å": "2 O", "bonds_broken": "1 Ga–O and 1 Zn–O", "bonds_made": "1 In–O and 1 Ga–O"}, "hydrogen": [{"nearest_O_Å": 0.964, "next_O_Å": 2.62, "between_those_O_Å": 3.37, "nearest_O's_metals": "Zn at 1.91 Å (4 O), In at 2.13 Å (5 O)", "Bader_charge_e": 0.54}], "imaginary_wavenumber_cm⁻¹": 330, "over_the_lowest_site_eV": {"r²SCAN": 0.79, "HSE06": 0.8, "DD-PBE0": 0.79, "HISS": 0.79, "HSE06, relaxed": 0.8}, "prefactor_from_r²SCAN's_lowest_site_THz": {"100 °C": 3.1, "200 °C": 3.2, "300 °C": 3.3, "400 °C": 3.4}, "share_of_the_network's_resistance_in_r²SCAN": {"100 °C": "15%", "400 °C": "16%"}}, {"step": "the proton turns on its O", "top": "a saddle", "sites": ["In3"], "H_moves_Å": 2.41, "film's_change": {"furthest_move": "O by 0.46 Å"}, "hydrogen": [{"nearest_O_Å": 0.96, "next_O_Å": 2.36, "between_those_O_Å": 3.11, "nearest_O's_metals": "In at 2.14 Å (5 O), In at 2.19 Å (5 O)", "Bader_charge_e": 0.53}], "atoms_within_3.5_Å_of_the_moving_H_xyz": "H 0.00 0.00 0.00; O 0.14 -0.57 -0.76; O -0.09 -0.31 2.34; In 0.30 1.62 1.73; In 0.34 -2.49 0.19; In 1.04 -0.01 -2.68; O -0.46 2.90 0.29; O 2.30 1.86 0.89; In -0.97 2.49 -1.66; O -2.68 1.44 -1.07; O 2.44 -2.36 -0.10", "imaginary_wavenumber_cm⁻¹": 444, "over_the_lowest_site_eV": {"r²SCAN": 0.95, "HISS": 0.9}, "prefactor_from_r²SCAN's_lowest_site_THz": {"100 °C": 15.0, "200 °C": 14.0, "300 °C": 14.0, "400 °C": 14.0}, "share_of_the_network's_resistance_in_r²SCAN": {"100 °C": "3%", "400 °C": "2%"}, "sets_the_barrier_in": ["r²SCAN", "HSE06"]}, {"step": "the proton moves to another O", "top": "a saddle", "sites": ["In4", "In4"], "H_moves_Å": 2.32, "film's_change": {"furthest_move": "O by 0.60 Å", "move_over_0.5_Å": "1 O", "bonds_broken": "3 In–O", "bonds_made": "3 In–O"}, "hydrogen": [{"nearest_O_Å": 1.17, "next_O_Å": 1.24, "between_those_O_Å": 2.39, "nearest_O's_metals": "In at 2.17 Å (5 O), In at 2.22 Å (6 O), In at 2.25 Å (7 O)", "Bader_charge_e": 0.59}], "atoms_within_3.5_Å_of_the_moving_H_xyz": "H 0.00 0.00 0.00; O -0.66 0.09 -0.96; O 0.80 0.21 0.93; In 1.49 0.38 -1.55; In -0.36 2.16 0.82; O -1.76 0.56 1.68; In -2.44 -0.69 -0.01; In -0.21 -0.88 2.40; O -1.03 -2.28 0.77; O 1.47 -1.88 -1.47; O 1.32 2.44 -0.51; Zn 0.72 -2.91 0.00; In 2.81 -0.71 1.40; In -1.53 1.36 -2.55; O 1.48 -2.32 1.84; O 3.28 0.21 -0.49; O -1.84 2.81 -0.65; O 0.55 1.43 -3.12", "imaginary_wavenumber_cm⁻¹": 626, "over_the_lowest_site_eV": {"r²SCAN": 0.74}, "prefactor_from_r²SCAN's_lowest_site_THz": {"100 °C": 4000.0, "200 °C": 1600.0, "300 °C": 880.0, "400 °C": 600.0}, "share_of_the_network's_resistance_in_r²SCAN": {"100 °C": "0%", "400 °C": "0%"}, "sets_the_barrier_in": ["DD-PBE0", "HISS", "HSE06, relaxed"]}], "long-range_barrier_eV": {"r²SCAN": 0.95}, "its_range_across_methods": {"eV": 0.26, "percent_of_their_mean": 27}, "that_barrier_plus_the_lowest_site's_formation_energy_eV": {"r²SCAN": -0.42, "HSE06": -0.34, "DD-PBE0": 0.0, "HISS": 0.24, "HSE06, relaxed": -0.27}, "level_(+1/−1)_between_the_lowest_forms,_with_H⁻_alone_at_−1,_from_the_conduction_edge_eV": {"r²SCAN": 1.15, "DD-PBE0": 0.59, "HISS": 0.48, "HSE06, relaxed": 0.88}, "that_level_with_the_lower_of_H⁻_and_a_hydroxyl_beside_two_trapped_electrons_eV": {"r²SCAN": 0.89, "HSE06": 0.8, "DD-PBE0": 0.48, "HISS": 0.48, "HSE06, relaxed": 0.76}, "methods_agree_on_that_one's_sign": true, "diffusivity": {"100 °C": {"log10_of_D_in_cm²/s": {"r²SCAN": -13.4, "HSE06": -14.0, "DD-PBE0": -14.1, "HISS": -15.7, "HSE06, relaxed": -14.1}, "range_in_decades": 2.3, "log10_of_D_at_the_edge": "the same", "proton's_over_deuteron's_in_r²SCAN": 2.6}, "200 °C": {"log10_of_D_in_cm²/s": {"r²SCAN": -11.2, "HSE06": -11.5, "DD-PBE0": -11.5, "HISS": -12.6, "HSE06, relaxed": -11.5}, "range_in_decades": 1.5, "log10_of_D_at_the_edge": "the same", "proton's_over_deuteron's_in_r²SCAN": 1.7}, "300 °C": {"log10_of_D_in_cm²/s": {"r²SCAN": -9.7, "HSE06": -9.8, "DD-PBE0": -9.8, "HISS": -10.6, "HSE06, relaxed": -9.8}, "range_in_decades": 0.9, "log10_of_D_at_the_edge": "the same", "proton's_over_deuteron's_in_r²SCAN": 1.5}, "400 °C": {"log10_of_D_in_cm²/s": {"r²SCAN": -8.7, "HSE06": -8.7, "DD-PBE0": -8.7, "HISS": -9.2, "HSE06, relaxed": -8.7}, "range_in_decades": 0.6, "log10_of_D_at_the_edge": "the same", "proton's_over_deuteron's_in_r²SCAN": 1.4}}, "Arrhenius_fit_of_D": {"activation_energy_eV": {"r²SCAN": 0.79, "HSE06": 0.9, "DD-PBE0": 0.9}, "log10_of_D0_in_cm²/s": {"r²SCAN": -2.7, "HSE06": -1.9, "DD-PBE0": -1.9, "HISS": -1.2, "HSE06, relaxed": -1.9}}, "notes": ["The defect was undone at 66 minima of charge +1, and gains of up to 0.24 eV were added back at 27 of all 369. Without that, r²SCAN's barrier in the search would be 1.19 eV and not 0.95.", "At 1 of these sites and saddles the modes failed, or didn't suit a minimum or a saddle, so the others' stand in."], "run_times": ["rough r²SCAN relaxations of a search, in our DFT code, 21 runs (174 atoms): 26 to 231 s each on 8 vCPUs (AMD EPYC, Intel Xeon).", "rough r²SCAN searches for saddles, from guesses or nudged elastic bands, with their descents, in our DFT code, 120 runs (175 atoms): 20 to 143 s each on one H200.", "rough r²SCAN relaxations of a search, in our DFT code, 51 runs (174 atoms): 8 to 24 s each on one H200.", "rough r²SCAN searches for saddles, from guesses or nudged elastic bands, with their descents, in our DFT code, 23 runs (175 atoms): 75 to 790 s each on 8 vCPUs (AMD EPYC, Intel Xeon).", "rough r²SCAN nudged elastic bands with twice the images, and their saddles and descents, in our DFT code (175 atoms): 513 s on 8 vCPUs (AMD EPYC).", "r²SCAN relaxation and single point, in our DFT code, 5 runs (175 atoms): 12 to 20 s each on one H200.", "single points in HSE06, DD-PBE0, HISS, with the search for lower states, in our DFT code, 17 runs (175 atoms): 41 to 71 s each on one H200.", "HSE06 relaxation and single point, in our DFT code, 5 runs (175 atoms): 23 to 27 s each on one H200.", "the whole cell's rough r²SCAN force constants, by finite differences, in our DFT code, 17 runs (175 atoms): 136 to 193 s each on one H200.", "r²SCAN saddle search and single point, in our DFT code, 12 runs (175 atoms): 14 to 24 s each on one H200.", "HSE06 saddle search and single point, in our DFT code, 12 runs (175 atoms): 34 to 53 s each on one H200.", "the molecule H₂ in each method, in our DFT code (2 atoms): 136 s on one H200.", "r²SCAN saddle search and single point, in our DFT code, 9 runs (175 atoms): 188 to 389 s each on 8 vCPUs (AMD EPYC).", "single points in HSE06, DD-PBE0, HISS, with the search for lower states, in our DFT code, 9 runs (175 atoms): 43 to 63 s each on one H100.", "HSE06 saddle search and single point, in our DFT code, 9 runs (175 atoms): 33 to 73 s each on one H100.", "the whole cell's rough r²SCAN force constants, by finite differences, in our DFT code, 9 runs (175 atoms): 151 to 194 s each on one H100."]}